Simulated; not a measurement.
{"material": "amorphous SiO₂/largely crystalline HfO₂ with an oxide layer of 75% Sr and 25% Nd", "family": "dipole layers between amorphous silica and largely crystalline hafnia", "design": {"dopant": "Nd", "codopant": "Sr", "share": 75}, "added_cations_1e14_per_cm2": {"Nd": 1.81, "Sr": 5.44}, "method": "Learned potentials made this structure. NEP89 quenched the two films, and PET-MAD relaxed them, and then, with every mass set to 25 u, melted the middle of the stack at 5000 K, held it at 3200 K for 4.5 ps, cooled it to 1400 K in 9 ps and then to 100 K, and relaxed it. r²SCAN in our DFT code at 500 eV (PAW, Γ point, dipole correction) then relaxed it for up to 12 steps, towards 0.12 eV/Å. Atoms tagged 0 stayed where the potentials put them, and those tagged 2 moved as one body. The undoped stacks' and crystalline oxides' values were calculated beforehand in our DFT code, with the same PAW files. A threshold shift is the vacuum step of a blank, which is the same stack with a layer of HfO₂, less this stack's. The learned potential is poor for open 4f shells, so it melted La in place of Nd, and only the DFT relaxation tells the two apart. There Nd is trivalent, with its 4f electrons held in the core, so their levels are left out of the gap.", "check_against_measurements": "This method missed its check: for six elements, differences between mean shifts were 0.32 V off, where 0.25 was allowed and predicting no change gives 0.44. That supports a large change's direction, and not its size. The other quantities are unchecked. No measured shift was compared for Nd. Measured with Sr alone, in other stacks: the most negative of five caps of unknown dose (Kirsch et al., Applied Physics Letters, 2008), whose shifts were 0.25 to 0.6 V in size (Sivasubramani et al., VLSI Symposium 2007).", "limits": "There is no silicon channel, gate metal or fixed charge, and the layer was put at the interface by hand. The potentials have no explicit long-range electrostatics. PET-MAD's energies favour large dipoles more than r²SCAN's do, so it probably exaggerates differences between layers. The slab's free faces can set its gap. The melt's height is fixed by an assumed volume for each oxide, which the added thickness mostly repeats.", "note": "This is one small glass. Its step scatters from glass to glass by 0.6 to 1.2 V, depending on the layer, so only the mean of many is a prediction. A state's shares are as our DFT code divides it among the atoms, and another division would give other shares.", "caution": "Some of these results are doubtful; see the notes after them.", "zero_of_the_shifts": "The blank only adds HfO₂ to HfO₂, which should shift nothing, yet its vacuum step lies 0.26 ± 0.05 V from that of the stack with no layer, for an unknown cause. So the zero of these shifts is unsure by about that much, and those from the blank were mostly more negative than the measured ones.", "threshold_shift_of_all_cells_V": {"mean": -0.955, "standard_error": 0.083, "cells": 128, "mean_from_the_stack_with_no_layer": -0.69}, "r2SCAN": {"vacuum_step_hafnia_less_silica_eV": -0.704, "slab_gap_eV": 4.534, "highest_filled_state_shares": {"O": 0.96, "Si": 0.01, "Hf": 0.03, "Nd": 0.01, "Sr": 0.01}, "lowest_empty_state_shares": {"O": 0.4, "Si": 0.0, "Hf": 0.6, "Nd": 0.0, "Sr": 0.0}, "threshold_shift_V": -0.312, "largest_force_left_eV_per_angstrom": 0.028, "dopants": {"Nd": {"effective_coordination_number": 5.26, "oxygen_bond_angstrom": 2.388, "share_of_its_oxygens_on_Si": 0.45, "share_of_its_oxygens_on_Hf": 0.55}, "Sr": {"effective_coordination_number": 5.51, "oxygen_bond_angstrom": 2.525, "share_of_its_oxygens_on_Si": 0.73, "share_of_its_oxygens_on_Hf": 0.35}}, "Si_O_Si_bridges": 41, "oxygens_on_one_Si": 14, "O_O_bonds": 0}, "structure_from_the_learned_potentials": {"cell_angstrom": [10.5, 10.5, 29.0], "elements": "O Si O O O Si Si Si Si O O Si O O O O Si O O O O O O Si O Si O O O O O Si O O O O Si O O Si O O Si O Si Si O O O Si Si Si Si O Si Si O Si O O O Si Si O O O O O O O O O O Hf O O O Hf Hf Hf O O O Hf O O O O Hf Hf Hf Hf O Hf Hf O O O O O Hf Hf O O O Hf Hf Hf O O O O O O O Hf O O O O O O O Hf O O Hf Hf Hf O O Hf O O O O Hf O O O O O O Hf O Nd O Sr O Sr O Sr Sr O O Sr O Sr O Nd O", "tags": "10011101111111000001100011010111011110101011100001010001110100000111000122221112212121111111212211222121222122221112111221121212211122112211221211111111111111111", "positions_angstrom": [[3.694, 3.318, 13.251], [4.524, 10.298, 5.947], [1.972, 4.996, 6.493], [3.155, 10.195, 10.12], [2.568, 6.158, 10.603], [4.39, 4.693, 12.726], [3.104, 3.962, 7.063], [5.069, 10.137, 15.965], [5.659, 7.805, 10.399], [1.035, 8.646, 9.904], [8.166, 7.113, 12.817], [10.432, 7.034, 16.193], [9.863, 2.08, 11.818], [7.705, 3.135, 10.824], [4.598, 0.019, 7.585], [3.506, 0.895, 5.284], [0.924, 6.164, 6.958], [7.426, 4.479, 6.34], [9.435, 8.549, 8.657], [9.386, 4.45, 12.799], [0.889, 0.104, 11.544], [1.912, 10.171, 6.889], [0.801, 6.593, 8.528], [9.848, 1.529, 6.291], [5.161, 8.508, 16.233], [8.148, 6.848, 11.246], [3.828, 8.836, 5.723], [7.798, 2.488, 13.484], [4.62, 3.964, 6.396], [5.678, 5.009, 13.644], [2.234, 8.389, 12.134], [10.459, 7.609, 9.429], [3.237, 8.404, 8.242], [7.361, 5.523, 10.707], [1.159, 4.07, 14.197], [10.469, 6.467, 17.742], [1.933, 9.491, 10.922], [7.57, 10.186, 7.54], [5.008, 7.81, 11.834], [2.565, 8.672, 6.767], [8.929, 10.245, 12.589], [9.697, 3.078, 6.698], [8.612, 3.088, 12.229], [4.964, 6.587, 9.492], [2.335, 6.726, 12.104], [2.15, 1.126, 6.167], [9.974, 0.565, 7.604], [9.91, 5.659, 6.574], [6.497, 2.114, 6.927], [3.862, 5.439, 9.84], [7.138, 0.727, 6.357], [9.709, 0.476, 11.42], [8.919, 4.444, 7.046], [8.658, 4.427, 8.665], [4.135, 9.626, 8.87], [7.383, 4.298, 9.672], [5.467, 9.179, 9.557], [0.14, 5.123, 13.655], [6.092, 4.233, 8.542], [4.668, 0.563, 17.296], [2.488, 2.455, 7.063], [8.942, 10.105, 8.423], [6.124, 3.7, 6.999], [1.508, 7.546, 6.284], [8.492, 1.073, 5.512], [7.286, 7.941, 10.435], [9.056, 0.245, 9.945], [9.681, 6.889, 10.645], [3.309, 4.565, 8.528], [6.03, 0.002, 5.411], [0.724, 1.404, 5.434], [4.495, 4.55, 11.079], [3.587, 2.492, 21.898], [5.338, 3.609, 22.179], [0.091, 5.019, 21.698], [5.331, 4.98, 23.648], [1.756, 6.312, 19.765], [7.098, 0.079, 19.578], [7.028, 5.257, 19.547], [7.09, 1.026, 23.289], [7.088, 10.269, 21.707], [8.869, 1.14, 19.832], [1.836, 10.229, 23.661], [5.496, 2.544, 17.972], [7.085, 7.743, 21.89], [5.324, 9.055, 19.985], [1.825, 9.073, 20.092], [8.818, 6.42, 19.71], [1.848, 7.733, 18.395], [3.736, 10.397, 19.599], [0.003, 5.202, 19.607], [1.656, 2.66, 18.186], [3.576, 5.02, 21.698], [8.854, 2.584, 18.274], [8.841, 3.607, 22.182], [8.834, 4.982, 23.649], [2.071, 1.013, 19.29], [5.359, 3.866, 19.951], [8.843, 10.23, 23.659], [5.338, 10.23, 23.662], [5.335, 8.86, 22.189], [3.618, 5.11, 19.543], [3.584, 10.268, 21.705], [3.864, 10.485, 14.883], [0.09, 2.492, 21.9], [3.581, 6.271, 23.283], [1.838, 3.61, 22.186], [0.088, 10.457, 19.579], [0.089, 10.27, 21.701], [0.084, 7.744, 21.893], [5.341, 2.172, 23.709], [1.83, 7.423, 23.713], [8.833, 3.879, 20.03], [3.552, 6.459, 17.912], [2.118, 2.213, 16.303], [3.589, 1.023, 23.289], [5.299, 1.167, 19.713], [3.391, 9.013, 18.124], [7.14, 3.918, 18.026], [1.84, 2.172, 23.716], [5.336, 7.42, 23.711], [5.295, 6.372, 19.746], [0.057, 3.885, 18.084], [7.083, 6.273, 23.278], [1.389, 7.735, 16.087], [7.08, 5.018, 21.694], [5.309, 7.818, 18.232], [8.836, 8.86, 22.185], [0.09, 1.021, 23.289], [0.857, 6.309, 12.735], [0.012, 1.259, 17.93], [8.688, 7.923, 18.3], [7.092, 2.494, 21.895], [8.831, 7.422, 23.71], [7.21, 1.356, 17.951], [1.804, 3.819, 20.034], [1.834, 8.86, 22.186], [3.583, 7.743, 21.899], [6.457, 0.019, 15.183], [3.555, 3.618, 18.094], [1.834, 4.98, 23.66], [8.839, 2.173, 23.716], [8.858, 9.133, 20.011], [0.084, 6.274, 23.283], [0.404, 0.117, 14.695], [1.919, 10.383, 16.289], [5.431, 3.081, 16.044], [1.606, 1.933, 13.416], [7.079, 9.148, 18.141], [3.287, 4.345, 15.656], [8.842, 2.687, 16.217], [10.168, 8.459, 13.484], [7.437, 4.428, 15.461], [10.058, 5.986, 14.962], [3.374, 5.985, 13.115], [5.977, 7.644, 13.877], [0.159, 9.038, 18.153], [5.466, 1.866, 13.911], [9.145, 8.03, 16.175], [8.694, 0.776, 15.19], [7.021, 6.636, 17.88]]}, "structure_after_r2SCAN": {"cell_angstrom": [10.5, 10.5, 29.0], "elements": "O Si O O O Si Si Si Si O O Si O O O O Si O O O O O O Si O Si O O O O O Si O O O O Si O O Si O O Si O Si Si O O O Si Si Si Si O Si Si O Si O O O Si Si O O O O O O O O O O Hf O O O Hf Hf Hf O O O Hf O O O O Hf Hf Hf Hf O Hf Hf O O O O O Hf Hf O O O Hf Hf Hf O O O O O O O Hf O O O O O O O Hf O O Hf Hf Hf O O Hf O O O O Hf O O O O O O Hf O Nd O Sr O Sr O Sr Sr O O Sr O Sr O Nd O", "tags": "10011101111111000001100011010111011110101011100001010001110100000111000122221112212121111111212211222121222122221112111221121212211122112211221211111111111111111", "positions_angstrom": [[3.767, 3.173, 13.037], [4.524, 10.298, 5.947], [1.972, 4.996, 6.493], [3.174, 10.164, 10.143], [2.643, 6.153, 10.516], [4.445, 4.572, 12.587], [3.104, 3.962, 7.063], [4.969, 9.832, 15.612], [5.674, 7.779, 10.309], [1.075, 8.635, 9.86], [8.17, 7.029, 12.748], [10.446, 6.719, 15.855], [9.87, 1.967, 11.733], [7.679, 3.014, 10.671], [4.598, 0.019, 7.585], [3.506, 0.895, 5.284], [0.924, 6.164, 6.958], [7.426, 4.479, 6.34], [9.435, 8.549, 8.657], [9.362, 4.325, 12.545], [0.876, -0.013, 11.529], [1.912, 10.171, 6.889], [0.801, 6.593, 8.528], [9.848, 1.529, 6.291], [5.109, 8.207, 15.887], [8.148, 6.785, 11.185], [3.828, 8.836, 5.723], [7.725, 2.326, 13.256], [4.62, 3.964, 6.396], [5.721, 4.903, 13.502], [2.233, 8.285, 12.1], [10.455, 7.603, 9.413], [3.237, 8.404, 8.242], [7.368, 5.444, 10.702], [1.207, 3.847, 13.877], [10.517, 6.14, 17.388], [1.949, 9.405, 10.909], [7.57, 10.186, 7.54], [4.98, 7.751, 11.718], [2.565, 8.672, 6.767], [8.888, 10.117, 12.491], [9.697, 3.078, 6.698], [8.591, 2.953, 12.056], [5.013, 6.586, 9.358], [2.383, 6.621, 12.034], [2.15, 1.126, 6.167], [9.974, 0.565, 7.604], [9.91, 5.659, 6.574], [6.497, 2.114, 6.927], [3.929, 5.444, 9.77], [7.138, 0.727, 6.357], [9.716, 0.378, 11.378], [8.919, 4.444, 7.046], [8.658, 4.427, 8.665], [4.135, 9.626, 8.87], [7.372, 4.256, 9.637], [5.489, 9.192, 9.526], [0.164, 4.896, 13.384], [6.092, 4.233, 8.542], [4.644, 0.211, 16.989], [2.488, 2.455, 7.063], [8.942, 10.105, 8.423], [6.124, 3.7, 6.999], [1.508, 7.546, 6.284], [8.492, 1.073, 5.512], [7.297, 7.869, 10.35], [9.028, 0.223, 9.923], [9.69, 6.883, 10.626], [3.309, 4.565, 8.528], [6.03, 0.002, 5.411], [0.724, 1.404, 5.434], [4.59, 4.524, 10.952], [3.606, 2.057, 21.469], [5.357, 3.174, 21.751], [0.11, 4.584, 21.269], [5.35, 4.544, 23.22], [1.79, 5.901, 19.369], [7.126, -0.304, 19.163], [7.035, 4.859, 19.141], [7.109, 0.591, 22.86], [7.107, 9.834, 21.278], [8.886, 0.738, 19.421], [1.856, 9.794, 23.232], [5.513, 2.164, 17.581], [7.104, 7.308, 21.461], [5.322, 8.644, 19.562], [1.831, 8.653, 19.681], [8.814, 6.012, 19.285], [1.871, 7.346, 18.02], [3.779, 10.024, 19.174], [0.019, 4.814, 19.202], [1.67, 2.289, 17.787], [3.595, 4.584, 21.269], [8.878, 2.208, 17.862], [8.86, 3.172, 21.753], [8.853, 4.547, 23.22], [2.096, 0.594, 18.834], [5.38, 3.461, 19.538], [8.862, 9.795, 23.23], [5.357, 9.795, 23.233], [5.354, 8.425, 21.76], [3.629, 4.714, 19.139], [3.604, 9.833, 21.276], [3.722, 10.191, 14.601], [0.109, 2.057, 21.471], [3.6, 5.836, 22.854], [1.857, 3.175, 21.757], [0.109, 10.069, 19.174], [0.108, 9.835, 21.272], [0.103, 7.309, 21.464], [5.36, 1.737, 23.28], [1.849, 6.988, 23.284], [8.863, 3.476, 19.612], [3.553, 6.056, 17.477], [2.123, 1.874, 15.908], [3.608, 0.588, 22.86], [5.353, 0.774, 19.346], [3.387, 8.633, 17.717], [7.158, 3.53, 17.638], [1.86, 1.737, 23.287], [5.355, 6.985, 23.282], [5.302, 5.97, 19.319], [0.091, 3.534, 17.664], [7.102, 5.838, 22.849], [1.383, 7.427, 15.661], [7.1, 4.583, 21.265], [5.304, 7.438, 17.824], [8.855, 8.425, 21.756], [0.109, 0.586, 22.86], [0.894, 6.138, 12.558], [0.045, 0.899, 17.543], [8.662, 7.528, 17.898], [7.111, 2.058, 21.466], [8.85, 6.987, 23.281], [7.242, 0.961, 17.516], [1.818, 3.403, 19.621], [1.853, 8.425, 21.757], [3.602, 7.308, 21.47], [6.349, -0.304, 14.804], [3.578, 3.232, 17.711], [1.854, 4.545, 23.231], [8.858, 1.738, 23.287], [8.896, 8.724, 19.579], [0.103, 5.839, 22.854], [0.27, -0.178, 14.526], [1.796, 10.026, 16.056], [5.434, 2.714, 15.678], [1.682, 1.662, 13.428], [7.074, 8.755, 17.74], [3.328, 4.133, 15.39], [8.886, 2.393, 15.848], [10.203, 8.267, 13.306], [7.449, 4.168, 15.181], [10.022, 5.639, 14.707], [3.414, 5.845, 13.018], [6.002, 7.426, 13.745], [0.236, 8.714, 17.711], [5.413, 1.536, 13.501], [9.145, 7.701, 15.84], [8.572, 0.512, 14.815], [7.016, 6.242, 17.435]]}, "notes_on_the_results": {"known_limit": "Where our DFT code holds a lanthanide's 4f shell in the core, it uses pslibrary's PAW files with an added f projector. That projector was set by agreement with VASP, so a repeat in VASP isn't wholly independent. "}, "run_times": ["melt and quench of 2 cells with the learned potential PET-MAD, 64 runs (161 atoms): 1,930 to 5,712 s each on 4 vCPUs (AMD EPYC, Intel Xeon).", "r²SCAN relaxation in our DFT code, 128 runs (161 atoms): 146 to 1,354 s each on 16 vCPUs (AMD EPYC, Intel Xeon).", "HSE06 single point in our DFT code, 4 runs (161 atoms): 535 to 1,103 s each on 16 vCPUs (AMD EPYC, Intel Xeon)."]}